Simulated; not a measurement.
{"formula": "Ba5Nb4O15", "space_group": "P-3m1", "property": "the band gap in the modified Becke–Johnson potential, a semilocal stand-in for a hybrid", "method": {"name": "the mBJ potential, starting from the crystal as relaxed in r²SCAN", "program": "VASP 6.6.1", "run_in": "mBJ", "in_general": "Tran and Blaha's potential (2009) is made for gaps. It is self-consistent on the ground state's structure and magnetic order, without spin–orbit coupling. In our tests against measured gaps, it erred by 0.2 eV without bias for 29 common s–p semiconductors, where r²SCAN was 0.55 too low. mBJ averaged 0.7 too low for wide-gap insulators, 0.4 for empty d shells and 1.3 for copper(I). Open d shells can be far off. VASP gives the potential and its levels, and our own scripts find the band edges.", "caveats": ["The authors of mBJ fitted its two parameters to the measured band gaps of 23 solids, and this crystal may have been among them."]}, "structure": {"cell": {"a": 5.811, "c": 11.821}, "sites": [["Ba", "1a", 0, 0, 0], ["Ba", "2d", "1/3", "2/3", 0.2083], ["Ba", "2d", "1/3", "2/3", 0.5708], ["Nb", "2c", 0, 0, 0.317], ["Nb", "2d", "1/3", "2/3", 0.8948], ["O", "3e", 0.5, 0, 0], ["O", "6i", 0.1634, 0.8366, 0.3871], ["O", "6i", 0.1696, 0.8304, 0.8082]], "relaxed_in": "r²SCAN", "starting_structure": "a measured one from the Crystallography Open Database"}, "values": {"band_gap_in_mBJ_in_eV": 3.52, "excess_of_the_least_direct_gap_over_the_band_gap_in_mBJ_in_eV": 0}, "notes_on_the_results": {"notes": ["Band gap in mBJ, by VASP, on the structure that r²SCAN gave: 3.52 eV, direct, at Γ.", "The potential's strength c, which follows from the cell's mean of |∇ρ|/ρ, is 1.38. Becke and Johnson's own potential has c = 1.", "Band gap in r²SCAN itself, by our DFT code in the ground state: 3.21 eV, indirect, from A to Γ."]}, "run_times": {"this_calculation": ["VASP, mBJ ground state and band-edge search (24 atoms, 36 k-points): 8.6 min on 16 vCPUs (AMD EPYC)."]}}